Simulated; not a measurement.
{"series": "Co on Ga's site in GaN, at each charge, as a scatterer of heat", "what_changes": "the charge", "about": "These values are gathered from the members' own records, and the series may have further members that aren't given here. A pair of members is compared in the methods that have both. The methods disagree on it if two put it in opposite orders, each by more than any stated margin, and it's otherwise too close to tell if one is within that margin. Signs are counted likewise. A percentage is null where the mean size is within the margin. Agreement between methods doesn't show that they're right.", "quantities": [{"quantity": "the thermal resistivity that 1e20 defects per cm³ add at 300 K, in m K/kW", "methods_and_checks": ["Each value is from VASP's force constants in that method, our T-matrix for one defect, and phono3py's Boltzmann equation, with our own sum over the three lowest branches. HSE06 and PBEsol take part of their force constants from r²SCAN, so the three aren't independent. Scattering by free carriers is left out, and for dopants that give them the measured added resistivity is typically four times r²SCAN's. For other impurities r²SCAN's is typically off by a factor of 1.6, either way. Both missed our pass mark of 1.5. Defects nearly always lower the conductivity, so the tally of signs says little here."], "members": [{"member": "a charge of +2", "r²SCAN": 2.14, "HSE06": 2.13, "PBEsol": 2.23}, {"member": "a charge of −1", "r²SCAN": 1.16, "HSE06": 0.9, "PBEsol": 1.48}], "agreement": {"all methods": {"on_each_member's_sign": {"agree": 2, "disagree": 0}, "on_each_pair's_order": {"agree": 1, "disagree": 0}}, "HSE06 against r²SCAN": {"on_each_member's_sign": {"agree": 2, "disagree": 0}, "on_each_pair's_order": {"agree": 1, "disagree": 0}, "mean_difference": -0.135, "mean_absolute_difference_as_percent_of_the_mean_size": 8.2, "mean_absolute_difference_in_changes_between_members_as_percent_of_their_mean_size": 25.5}, "PBEsol against r²SCAN": {"on_each_member's_sign": {"agree": 2, "disagree": 0}, "on_each_pair's_order": {"agree": 1, "disagree": 0}, "mean_difference": 0.205, "mean_absolute_difference_as_percent_of_the_mean_size": 12.4, "mean_absolute_difference_in_changes_between_members_as_percent_of_their_mean_size": 23.5}}}, {"quantity": "the fall in the conductivity, as a mean over directions, at 300 K with 1e20 defects per cm³, in per cent", "methods_and_checks": ["Each value is from VASP's force constants in that method, our T-matrix for one defect, and phono3py's Boltzmann equation, with our own sum over the three lowest branches. HSE06 and PBEsol take part of their force constants from r²SCAN, so the three aren't independent. Scattering by free carriers is left out, and for dopants that give them the measured added resistivity is typically four times r²SCAN's. For other impurities r²SCAN's is typically off by a factor of 1.6, either way. Both missed our pass mark of 1.5. Defects nearly always lower the conductivity, so the tally of signs says little here."], "members": [{"member": "a charge of +2", "r²SCAN": 33.5, "HSE06": 33.3, "PBEsol": 33.0}, {"member": "a charge of −1", "r²SCAN": 21.5, "HSE06": 17.4, "PBEsol": 24.6}], "agreement": {"margin": 1.0, "all methods": {"on_each_member's_sign": {"agree": 2, "disagree": 0}, "on_each_pair's_order": {"agree": 1, "disagree": 0}}, "HSE06 against r²SCAN": {"on_each_member's_sign": {"agree": 2, "disagree": 0}, "on_each_pair's_order": {"agree": 1, "disagree": 0}, "mean_difference": -2.15, "mean_absolute_difference_as_percent_of_the_mean_size": 7.8, "mean_absolute_difference_in_changes_between_members_as_percent_of_their_mean_size": 32.5}, "PBEsol against r²SCAN": {"on_each_member's_sign": {"agree": 2, "disagree": 0}, "on_each_pair's_order": {"agree": 1, "disagree": 0}, "mean_difference": 1.3, "mean_absolute_difference_as_percent_of_the_mean_size": 6.5, "mean_absolute_difference_in_changes_between_members_as_percent_of_their_mean_size": 30.0}}}, {"quantity": "the guest's mean stiffness against being moved alone, as a change in per cent from that of the atom that it replaces", "methods_and_checks": ["Each value is from VASP's force constants in that method, our T-matrix for one defect, and phono3py's Boltzmann equation, with our own sum over the three lowest branches. HSE06 and PBEsol take part of their force constants from r²SCAN, so the three aren't independent. Scattering by free carriers is left out, and for dopants that give them the measured added resistivity is typically four times r²SCAN's. For other impurities r²SCAN's is typically off by a factor of 1.6, either way. Both missed our pass mark of 1.5."], "members": [{"member": "a charge of +2", "r²SCAN": 27.0, "HSE06": 36.0, "PBEsol": 27.0}, {"member": "a charge of −1", "r²SCAN": -36.0, "HSE06": -32.0, "PBEsol": -38.0}], "agreement": {"margin": 2.0, "all methods": {"on_each_member's_sign": {"agree": 2, "disagree": 0}, "on_each_pair's_order": {"agree": 1, "disagree": 0}}, "HSE06 against r²SCAN": {"on_each_member's_sign": {"agree": 2, "disagree": 0}, "on_each_pair's_order": {"agree": 1, "disagree": 0}, "mean_difference": 6.5, "mean_absolute_difference_as_percent_of_the_mean_size": 20.6, "mean_absolute_difference_in_changes_between_members_as_percent_of_their_mean_size": 7.9}, "PBEsol against r²SCAN": {"on_each_member's_sign": {"agree": 2, "disagree": 0}, "on_each_pair's_order": {"agree": 1, "disagree": 0}, "mean_difference": -1.0, "mean_absolute_difference_as_percent_of_the_mean_size": 3.2, "mean_absolute_difference_in_changes_between_members_as_percent_of_their_mean_size": 3.2}}}]}